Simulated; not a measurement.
{"series": "Capture at the levels of Hf_Si–Na_i in α-quartz SiO₂", "what_changes": "the charge", "about": "These values are gathered from the members' own records, and the series may have further members that aren't given here. A pair of members is compared in the methods that have both. The methods disagree on it if two put it in opposite orders, each by more than any stated margin, and it's otherwise too close to tell if one is within that margin. Signs are counted likewise. A percentage is null where the mean size is within the margin. Agreement between methods doesn't show that they're right.", "quantities": [{"quantity": "the level above the valence band, in eV", "methods_and_checks": ["DFT, in supercells of 120 to 224 sites, with the screened hybrid HSE06, r²SCAN with 1/ε∞ of exact exchange (DD-r²SCAN), the middle-range hybrid HISS and plain r²SCAN. Each has its own band edges and its own curves, along the line between the two charges' minima. A small v is a vacancy. HSE06's levels passed their lab check, missing 55 measured ones, mostly in Si, Ge and GaN, by 0.13 eV on average (10% of the gap), while HISS's and r²SCAN's failed it. HSE06's differences within a host missed by 0.14 eV, nearly their own mean size, its only three in oxides were about 0.4 eV too shallow, and no gate oxide or silicon nitride was checked."], "members": [{"member": "(+1/0)", "note": "0 is never the stable charge. Its own record has further notes.", "HSE06": 6.84, "DD-r²SCAN": 8.55, "HISS": 7.62, "r²SCAN": 5.88}, {"member": "(0/-1)", "note": "0 is never the stable charge. Its own record has further notes.", "HSE06": 5.83, "DD-r²SCAN": 7.95, "HISS": 6.73, "r²SCAN": 5.01}], "agreement": {"margin": 0.03, "all methods": {"on_each_member's_sign": {"agree": 2, "disagree": 0}, "on_each_pair's_order": {"disagree": 0}}, "DD-r²SCAN against HSE06": {"on_each_member's_sign": {"agree": 2, "disagree": 0}, "on_each_pair's_order": {"disagree": 0}, "mean_difference": 1.92, "mean_absolute_difference_as_percent_of_the_mean_size": 30.2, "mean_absolute_difference_in_changes_between_members_as_percent_of_their_mean_size": 40.6}, "HISS against HSE06": {"on_each_member's_sign": {"agree": 2, "disagree": 0}, "on_each_pair's_order": {"disagree": 0}, "mean_difference": 0.84, "mean_absolute_difference_as_percent_of_the_mean_size": 13.3, "mean_absolute_difference_in_changes_between_members_as_percent_of_their_mean_size": 11.9}, "r²SCAN against HSE06": {"on_each_member's_sign": {"agree": 2, "disagree": 0}, "on_each_pair's_order": {"disagree": 0}, "mean_difference": -0.89, "mean_absolute_difference_as_percent_of_the_mean_size": 14.0, "mean_absolute_difference_in_changes_between_members_as_percent_of_their_mean_size": 13.9}}}, {"quantity": "the mean of the two charges' relaxation energies, in eV", "methods_and_checks": ["DFT, in supercells of 120 to 224 sites, with the screened hybrid HSE06, r²SCAN with 1/ε∞ of exact exchange (DD-r²SCAN), the middle-range hybrid HISS and plain r²SCAN. Each has its own band edges and its own curves, along the line between the two charges' minima. A small v is a vacancy. These missed their lab check: 20 in HSE06, mostly in GaN, were too large by 0.17 eV on average (53% of their mean), as an offset and not a factor, though changes within a host were good to 28%."], "members": [{"member": "(+1/0)", "note": "0 is never the stable charge. Its own record has further notes. HSE06's, DD-r²SCAN's, HISS's and r²SCAN's rest on an extended curve.", "HSE06": 1.59, "DD-r²SCAN": 1.77, "HISS": 1.77, "r²SCAN": 1.47}, {"member": "(0/-1)", "note": "0 is never the stable charge. Its own record has further notes. r²SCAN's rests on an extended curve.", "HSE06": 2.92, "DD-r²SCAN": 3.18, "HISS": 3.15, "r²SCAN": 2.8}], "agreement": {"margin": 0.03, "all methods": {"on_each_member's_sign": {"agree": 2, "disagree": 0}, "on_each_pair's_order": {"disagree": 0}}, "DD-r²SCAN against HSE06": {"on_each_member's_sign": {"agree": 2, "disagree": 0}, "on_each_pair's_order": {"disagree": 0}, "mean_difference": 0.22, "mean_absolute_difference_as_percent_of_the_mean_size": 9.8, "mean_absolute_difference_in_changes_between_members_as_percent_of_their_mean_size": 6.0}, "HISS against HSE06": {"on_each_member's_sign": {"agree": 2, "disagree": 0}, "on_each_pair's_order": {"disagree": 0}, "mean_difference": 0.205, "mean_absolute_difference_as_percent_of_the_mean_size": 9.1, "mean_absolute_difference_in_changes_between_members_as_percent_of_their_mean_size": 3.8}, "r²SCAN against HSE06": {"on_each_member's_sign": {"agree": 2, "disagree": 0}, "on_each_pair's_order": {"disagree": 0}, "mean_difference": -0.12, "mean_absolute_difference_as_percent_of_the_mean_size": 5.3, "mean_absolute_difference_in_changes_between_members_as_percent_of_their_mean_size": 0.0}}}, {"quantity": "the classical barrier to capturing an electron, in eV, where the level is in the gap and the curves give one under 2.5", "methods_and_checks": ["DFT, in supercells of 120 to 224 sites, with the screened hybrid HSE06, r²SCAN with 1/ε∞ of exact exchange (DD-r²SCAN), the middle-range hybrid HISS and plain r²SCAN. Each has its own band edges and its own curves, along the line between the two charges' minima. A small v is a vacancy. These missed their lab check: half of 16 in HSE06 were 0.12 to 2.3 eV where the measured activation energy is under 0.09, so a high one doesn't show that the real capture is slow."], "members": [{"member": "(+1/0)", "note": "0 is never the stable charge. Its own record has further notes. HSE06's, DD-r²SCAN's, HISS's and r²SCAN's rest on an extended curve.", "HSE06": 0.06, "DD-r²SCAN": 0.01, "HISS": 0.03, "r²SCAN": 0.08}, {"member": "(0/-1)", "note": "0 is never the stable charge. Its own record has further notes. r²SCAN's rests on an extended curve.", "DD-r²SCAN": 0.04}]}]}